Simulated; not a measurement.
{"formula": "MgAg2In", "space_group": "Fm-3m", "property": "dilute substitutional solute", "of": {"solute": "Si"}, "method": {"name": "r²SCAN supercell, relaxed in a fixed cell and corrected for its strain", "program": "dft", "known_error": "In pure non-magnetic metals, plain r²SCAN missed 22 measured heats of solution by 0.13 eV on average and up to 0.5, 32 changes of volume by 0.6 Å³ and up to 3.8, with transition metals' the worst, and 18 bindings with a vacancy by 0.07 eV and up to 0.2, and all three heats at saturation were 0.3 to 0.7 eV too high; no compound was checked."}, "notes": ["One atom of Si took the place of one of In or Ag or Mg in a supercell of 48 atoms that repeats every 9.5 Å, and the atoms were relaxed in the fixed cell. Each of three unlike sites was calculated."], "structure": {"cell": {"a": 6.69}, "sites": [["Mg", "4a", 0, 0, 0], ["Ag", "8c", 0.25, 0.25, 0.25], ["In", "4b", 0.5, 0.5, 0.5]], "relaxed_in": "r²SCAN", "starting_structure": "a calculated one from the Materials Project"}, "values": {"replaces": "In", "heat_of_solution_from_its_element_eV": 0.86, "chemical_potential_of_the_replaced_atom_for_that_heat_from_its_element_eV": -0.15, "heat_of_solution_at_saturation_eV": 0.86, "change_of_volume_Å3_per_solute_atom": -7.7}, "ground_state": {"method": "r²SCAN", "program": "dft", "energy_above_hull_meV_per_atom": 0, "magnetic_order": "none"}, "notes_on_the_results": {"notes": ["Its heat of solution on In is 0.86 eV, counted from Si (space group Fd-3m). That is for the growth of the host that favours the solute most, with a chemical potential, counted from the element at 0 K, of −0.15 eV for In, in equilibrium with solid Mg₃Ag₇In₂ from Alexandria and solid Mg₅Ag₆In from Alexandria. The heat would be 1.45 eV on Ag and 1.73 eV on Mg, in the growth that favours each. So those differences needn't be site preferences. The Si prefers the site of In to that of Ag by 0.70 eV where the host is grown poorest in In, the site of In to that of Ag by 0.45 eV where it is poorest in Ag, and the site of In to that of Ag by 0.62 eV where it is poorest in Mg. None of the compounds of Si that were calculated would form first in that growth, so the heat at saturation is the same. The higher the heat at saturation, the less dissolves.", "With the Si on In, relaxing moves the nearest atoms: 8 Ag by 0.15 Å inwards; 6 Mg by 0.06 Å outwards. The Si stays on the site, and as nearest neighbours has 8 Ag at 2.74 Å and 6 Mg at 3.40 Å. By the cell's stress and the host's bulk modulus, each atom of Si would shrink the crystal by 7.7 Å³, or 41% of a mean atom's volume. For the fixed cell's strain, 0.01 eV has been taken off its energy there. One Ag lies 7.3 Å away, about as far as the supercell reaches, yet its bond to one Ag, which is 7.3 Å from the defect, goes from 3.35 to 3.46 Å. So the distortion may be that of the defect and its copies together, and a lone one's may differ. This state has no moments, and no run started with one on the solute.", "On Ag the Si would change the volume by +3.2 Å³, and has 4 Mg at 2.89 Å, 4 In at 2.89 Å and 6 Ag at 3.39 to 3.43 Å. On Mg it would change the volume by +2.0 Å³, and has 8 Ag at 2.84 Å and 6 In at 3.39 to 3.41 Å.", "No site between the atoms was calculated. Each cell was relaxed again after the Si had been pushed 0.3 Å off its place, so that no symmetry could hold it. That gained no more than 0.02 eV. A lower form may still have been missed. Zero-point motion and the entropy of vibrations are left out."]}, "run_times": {"this_property": ["Choice of a supercell: 2 s on 16 vCPUs (AMD EPYC).", "r²SCAN single point, 3 runs (4 atoms, 12×12×12 k-mesh): 7 s each on 4 vCPUs (AMD EPYC), summing to 21 s.", "r²SCAN single point, 6 runs (48 atoms): from 32 s (18 k-points, spin-polarised) to 1.7 min (144 k-points) on 16 vCPUs (AMD EPYC), summing to 6.3 min.", "r²SCAN relaxation in a fixed cell, 9 runs (48 atoms, 18 k-points): from 21 s (3 steps) to 79 s (8 steps) on 16 vCPUs (AMD EPYC), summing to 5.7 min.", "Together these used 3.2 vCPU-hours.", "Its runs, timed or not, include those on the perfect crystal, but not any shared ones behind its elements' energies and its competing phases."]}}